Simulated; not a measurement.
{"formula": "Cs2Co3S4", "space_group": "Ibam", "property": "lattice thermal conductivity", "of": {"temperature_K": 300}, "method": {"name": "the phonons' Boltzmann equation with three-phonon, four-phonon and isotope scattering but none by spins, and wave-like tunnelling between branches, on forces from r²SCAN", "program": "The DFT code, phono3py 4.13 and FourPhonon 1.3, with our own scripts for the force constants", "known_error": "In our test of r²SCAN near 300 K on 44 crystals that are bonded in three dimensions, it lay typically 13% above single crystals' measured values and 50% above polycrystals', and one in ten was off by a factor of 2. None of those was a metal or a magnet, or held hydrogen."}, "notes": ["The conductivity is a mean over directions, for the perfect lattice as it is at 0 K, whether or not that survives to this temperature.", "The force constants were fitted to the forces in 78 randomly displaced supercells, with Born charges found by perturbation theory with PBEsol+U, on the crystal as relaxed in that, with a U of 3.32 eV on Co.", "The forces are those of the antiferromagnetic state that was calculated, at 0 K. Heat that the spins carry is left out, and so is their scattering of phonons. That scattering would lower the lattice's part, above all where the spins are disordered. In our test at 300 K, MnF₂, MnO and MnTe, and NiO and Fe₂O₃ with a U, came out at 0.7 to 1.4 times their measured conductivities, but Cr₂O₃ at 3.4 times.", "The strongest bonds set the cubic forces' share, which says little of a loosely held atom.", "The carriers' medians are weighted by the heat that each mode carries, and that of the free path needn't be the product of the other two. These medians follow whichever modes still carry the heat, so more scattering can raise them.", "The carriers' speed along a direction is only its part that way, and the figures that name no direction are of the mean.", "Branches are counted from the lowest at each wavevector.", "The phonons' mesh has 450 wavevectors, and a listed mode's share of the heat is that of all its equivalent wavevectors together. The modes nearest Γ also stand for the longer waves that the mesh misses, so their shares, and those of the lowest frequencies, depend on the mesh.", "Tunnelling between branches is in the conductivity, and is left out of the shares of the heat and of the medians.", "An element's sites are numbered in the order in which the structure lists them.", "The heat capacity and the diffusivity too are the vibrations' alone.", "Wavevectors q are in the reciprocal axes of the conventional cell.", "The remaining notes are on the crystal's structure and ground state.", "r²SCAN's large moments can open a gap in a chalcogenide or pnictide of Fe, Co or Ni that is really a metal, as FeSe is, though a real gap may also be over twice as wide.", "r²SCAN can choose the wrong magnetic order, or give one to a crystal that really has none."], "caution": "The crystal's structure or ground state is in some doubt; see the notes after the results.", "structure": {"cell": {"a": 5.679, "b": 11.233, "c": 13.86}, "sites": [["Cs", "8j", 0.2357, 0.3789, 0], ["Co", "4a", 0, 0, 0.25], ["Co", "8g", 0, 0.2656, 0.25], ["S", "16k", 0.2233, 0.133, 0.1616]], "relaxed_in": "r²SCAN", "starting_structure": "a measured one from the Crystallography Open Database"}, "values": {"conductivity_W_per_m_K": 2.1, "conductivity_by_axis_W_per_m_K": {"a": 2.6, "b": 2.5, "c": 1.3}, "isotopically_pure_conductivity_W_per_m_K": 2.1, "conductivity_in_100_nm_grains_W_per_m_K": 1.7, "conductivity_by_axis_within_one_100_nm_grain_W_per_m_K": {"a": 2.1, "b": 2.0, "c": 0.86}, "frequency_below_which_heat_is_carried_in_100_nm_grains_cm-1": {"50%": 57, "90%": 147}, "percent_of_heat_by_the_lowest_three_branches_in_100_nm_grains": 43, "lattice_thermal_diffusivity_mm2_per_s": 1.4, "isochoric_heat_capacity_MJ_per_m3_K": 1.57, "heat_carriers": {"median_free_path_nm": 16, "median_speed_km_per_s": 1.8, "median_lifetime_ps": 9.5, "percent_of_heat_capacity_that_carries_half_the_heat": 1.9}, "heat_carriers_along_the_best_direction": {"median_speed_km_per_s": 1.4, "median_lifetime_ps": 7.0, "percent_of_heat_capacity_that_carries_half_the_heat": 2.2}, "heat_carriers_along_the_worst_direction": {"median_speed_km_per_s": 1.6, "median_lifetime_ps": 17, "percent_of_heat_capacity_that_carries_half_the_heat": 0.28}, "frequency_below_which_heat_is_carried_cm-1": {"50%": 42, "90%": 140}, "percent_of_heat_by_frequency_cm-1": {"0 to 20": 16, "20 to 40": 31, "40 to 60": 14, "60 to 80": 7, "80 to 100": 6, "100 to 120": 6, "120 to 140": 8, "140 to 160": 6, "over 160": 4}, "percent_of_heat_by_branch": {"1": 17, "2": 17, "3": 21, "4": 3, "5": 1, "6": 0, "7 to 54": 40}, "modes_that_carry_the_most_heat": [{"branch": 3, "at": "q = (0, 0, 1/5)", "equivalent_wavevectors": 2, "frequency_cm-1": 17, "speed_km_per_s": 3.4, "lifetime_ps": 100, "percent_of_heat": 3.5}, {"branch": 3, "at": "q = (0, 1/5, 0)", "equivalent_wavevectors": 2, "frequency_cm-1": 22, "speed_km_per_s": 3.5, "lifetime_ps": 49, "percent_of_heat": 2.5}, {"branch": 1, "at": "q = (0, 1/5, 1/5)", "equivalent_wavevectors": 4, "frequency_cm-1": 15, "speed_km_per_s": 1.9, "lifetime_ps": 100, "percent_of_heat": 2.5}, {"branch": 3, "at": "q = (1/9, 1/5, 0)", "equivalent_wavevectors": 4, "frequency_cm-1": 34, "speed_km_per_s": 3.5, "lifetime_ps": 26, "percent_of_heat": 2.2}, {"branch": 3, "at": "q = (1/9, 0, 0)", "equivalent_wavevectors": 2, "frequency_cm-1": 24, "speed_km_per_s": 3.5, "lifetime_ps": 32, "percent_of_heat": 1.9}, {"branch": 2, "at": "q = (0, 1/5, 0)", "equivalent_wavevectors": 2, "frequency_cm-1": 14, "speed_km_per_s": 2.3, "lifetime_ps": 82, "percent_of_heat": 1.8}, {"branch": 3, "at": "q = (1/9, 1/5, 1/5)", "equivalent_wavevectors": 8, "frequency_cm-1": 37, "speed_km_per_s": 3.3, "lifetime_ps": 13, "percent_of_heat": 1.8}, {"branch": 2, "at": "q = (1/9, 0, 0)", "equivalent_wavevectors": 2, "frequency_cm-1": 16, "speed_km_per_s": 2.3, "lifetime_ps": 59, "percent_of_heat": 1.5}], "heat_capacity_weighted_anharmonic_linewidth_percent_of_frequency": 1.5, "cubic_forces_at_classical_thermal_displacements_percent_of_harmonic": 23, "four_phonon_percent_of_heat_carrying_phonons_scattering": 12, "tunnelling_percent_of_conductivity": 8}, "ground_state": {"method": "r²SCAN", "program": "dft", "energy_above_hull_meV_per_atom": 0, "magnetic_order": "antiferromagnetic"}, "notes_on_the_results": {"notes": ["The conductivity would be 14% higher without four-phonon scattering, and 1% lower in the relaxation-time approximation.", "Our own correction for the longest sound waves, which phono3py's mesh samples poorly, gives 10% of the conductivity.", "The grains' walls are taken to scatter every phonon. The conductivity in grains includes 0.17 W/(m K) of tunnelling, which was calculated again with the walls' scattering added to the modes' widths. The values by axis within one grain include tunnelling.", "Tunnelling isn't calculated again for the mean values without four-phonon scattering and with one isotope of each element, but is held at 0.17 W/(m K).", "By the fitted force constants, the lowest optical mode at Γ is 53 cm⁻¹, moving the atoms mostly along c, with 92% of its kinetic energy on Cs; and the lowest mode of the waves that double the cell, at q = (0, 1/2, 1/2), is 34 cm⁻¹, with 59% of its kinetic energy on Cs, 23% on Co (15% on Co2) and 18% on S. Under 40 cm⁻¹ the fit can be off by tens of cm⁻¹, and can hide a weak instability. A mode can be low because its atoms are heavy, so these shares needn't show which atom is held most loosely.", "A separate calculation of its harmonic spectrum, by frozen waves, found no imaginary mode at its own wavevectors.", "The remaining notes are on the crystal's structure and ground state.", "Learned potentials relaxed some other structures of this formula and put them higher, and DFT didn't calculate them, so one may still be lower.", "A non-collinear magnetic order, of which none was calculated, is likely to be lower."]}, "run_times": {"this_property": ["Drawing of randomly displaced supercells: 2 s on 4 vCPUs (AMD EPYC).", "r²SCAN single point, 82 runs (spin-polarised): from 13 s (54 atoms, 4 k-points) to 2.1 min (90 atoms, 9 k-points) on 16 vCPUs, summing to 65 min.", "PBEsol+U single point, 4 runs (18 atoms, 24 k-points, spin-polarised): from 16 s (light settings) to 24 s on 4 vCPUs (AMD EPYC), summing to 78 s.", "PBEsol+U single point (18 atoms, 135 k-points, spin-polarised): 16 s on 16 vCPUs (AMD EPYC).", "PBEsol+U search for the lowest filling of the orbitals, 2 runs (18 atoms, 16 k-points, spin-polarised, light settings): 24 to 69 s each on 4 vCPUs (AMD EPYC).", "PBEsol+U relaxation (18 atoms, 24 k-points, spin-polarised, 5 steps): 17 s on 16 vCPUs (AMD EPYC).", "PBEsol+U single point with band energies, 3 runs (18 atoms, 135 k-points, spin-polarised): from 30 s (bands at 8 k-points) to 52 s (bands at 59 k-points) on 16 vCPUs (AMD EPYC), summing to 1.9 min.", "PBEsol+U DFPT permittivity and Born charges with their ground state (18 atoms, 45 k-points, further k-points of its own for the field's response, spin-polarised): 93 s on 16 vCPUs (AMD EPYC).", "phono3py and FourPhonon, phonon Boltzmann transport with three-phonon scattering and randomly sampled four-phonon processes, after a fit of force constants to given forces (18 atoms, 450 three-phonon q-points): 3.4 min on 16 vCPUs (AMD EPYC).", "Together these used 19 vCPU-hours."]}}